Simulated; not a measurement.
{"formula": "Y12Cu5Bi", "space_group": "Immm", "property": "electric field gradients and quadrupole couplings", "method": {"name": "r²SCAN", "program": "dft", "known_error": "In our tests on 74 crystals, none a known magnet or with a U, 83 quadrupole couplings lay typically 10% from the measured ones, but small ones can be far off, and in four salts with nearly degenerate d orbitals Fe's Mössbauer splittings were mostly 1.6 to 3 times too large."}, "notes": ["The gradients are for atoms at rest. Vzz is the tensor's principal value of largest size. A coupling is the size of eQVzz/h, for the isotope's tabulated quadrupole moment Q (Stone, IAEA, INDC(NDS)-0833, 2021, and for Bi arXiv:2503.19488). A site's number counts its element's sites in the structure's order. The gradients are calculated with harder PAW data than usual, which can change the gradients at elements other than Bi by about a tenth.", "Spin–orbit coupling is left out, which can move the gradients at and beside Bi. In our tests it moved some heavy elements' by next to nothing, and Bi's in Bi₂Se₃ by over half.", "The gradients are those of the magnetic state, whose order, uneven filling of the orbitals or slight distortion can give a site a gradient or an asymmetry that the structure's symmetry forbids. Where it makes a site's atoms differ, the largest is given. An NQR line leaves out the hyperfine field of that order, which would split it."], "caution": "Some of these results are doubtful; see the notes after them.", "structure": {"cell": {"a": 9.478, "b": 9.717, "c": 10.274}, "sites": [["Y", "8l", 0, 0.1944, 0.2153], ["Y", "8m", 0.3072, 0, 0.3178], ["Y", "8n", 0.286, 0.1788, 0], ["Cu", "2a", 0, 0, 0], ["Cu", "4g", 0, 0.3636, 0], ["Cu", "4j", 0.5, 0, 0.1192], ["Bi", "2c", 0.5, 0.5, 0]], "relaxed_in": "r²SCAN", "starting_structure": "a calculated one from the Alexandria database"}, "values": {"sites": {"Y1": {"Vzz_1e21_V_per_m2": -4.42, "asymmetry": 0.31}, "Y2": {"Vzz_1e21_V_per_m2": 3.11, "asymmetry": 0.95}, "Y3": {"Vzz_1e21_V_per_m2": -7.76, "asymmetry": 0.65}, "Cu1": {"Vzz_1e21_V_per_m2": -3.7, "asymmetry": 0.13, "isotope": "63Cu", "quadrupole_coupling_size_MHz": 19.7, "highest_NQR_line_MHz": 9.86}, "Cu2": {"Vzz_1e21_V_per_m2": 4.47, "asymmetry": 0.86, "isotope": "63Cu", "quadrupole_coupling_size_MHz": 23.8, "highest_NQR_line_MHz": 13.3}, "Cu3": {"Vzz_1e21_V_per_m2": -4.88, "asymmetry": 0.6, "isotope": "63Cu", "quadrupole_coupling_size_MHz": 26.0, "highest_NQR_line_MHz": 13.7}, "Bi": {"Vzz_1e21_V_per_m2": 9.07, "asymmetry": 0.03, "Vzz_axis": "along b", "isotope": "209Bi", "quadrupole_coupling_size_MHz": 92.5, "highest_NQR_line_MHz": 15.4}}}, "ground_state": {"method": "r²SCAN", "program": "dft", "energy_above_hull_meV_per_atom": 21, "magnetic_order": "ferromagnetic", "kind_of_order_is_decided_in_this_method": false}, "notes_on_the_results": {"notes": ["By Löwdin's projections, Bi's p orbital along the axis of Vzz holds 1.33 electrons, and the two across it 1.32 each on average. These counts move charge from anions to cations, so they compare only between sites with like neighbours, and to about 0.03 electron. In our tests an imbalance of under 0.2 electron followed the gradient poorly.", "At Y1, Y2, Y3, Cu1, Cu2 and Cu3, a coarser mesh of k-points may change the gradient by up to a quarter, or by 0.04 × 10²¹ V/m² where it is small.", "Where the asymmetry is near 1, Vzz's sign and axis say little.", "The remaining notes are on the crystal's structure and ground state.", "DFT often gives a metal weak moments that the real one lacks, so this one's may not be real."]}, "run_times": {"this_property": ["r²SCAN single point with electric field gradients, 2 runs (18 atoms, spin-polarised, 800 eV cutoff): 5.2 min (192 k-points) and 12 min (500 k-points) on 16 vCPUs (AMD EPYC).", "r²SCAN single point (18 atoms, 192 k-points, spin-polarised): 1.8 min on 16 vCPUs (AMD EPYC).", "Together these used 5.1 vCPU-hours."]}}